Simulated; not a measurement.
{"material": "amorphous Sc₀.₆Ge₀.₄O₁.₇ on 4H-SiC", "family": "amorphous insulators on GaN and silicon carbide", "design": {"channel": "4H-SiC", "host": "Sc", "guest": "Ge", "share": 0.4, "nitrogen": 0}, "what": "one cell of amorphous Sc₀.₆Ge₀.₄O₁.₇", "formula": "Sc24Ge16O68", "method": "Quenched from the melt with the learned potential PET-MAD, which also gave the vibrations, and relaxed with its cell in r²SCAN (our DFT code). The gap with vibrations is from one snapshot, so its difference from the gap at rest is noisy. A gap is at Γ. It passes over one filled level for every 20 anions, and up to as many empty ones that are spread over fewer than ten atoms. The optical permittivity is from r²SCAN in VASP.", "check_against_measurements": {"summary": "Barriers for holes were compared with 18 photoemission values from three groups, mostly of simple oxides on GaN. A change of insulator within one group's values was 0.63 eV off, against 1.03 eV for predicting no change, but among the metal oxides alone it was hardly better than predicting no change. Barriers for electrons failed the same check (1.6 eV off, no better than no change), and oxynitrides, the interface's own dipole and the other properties are unchecked.", "properties": {"barrier for holes": {"bar": "missed, with an error in a change of 0.63 eV, where 0.5 was allowed and predicting no change gives 1.03", "least_change_taken_as_resolved": "0.65 eV"}}, "failed": {"barrier for electrons": "an error in a change of 1.63 eV, against a bar of 0.50 and 1.60 for predicting no change"}}, "known_limit": "Against 12 measured cases on GaN and SiC, ten of this method's conduction edges were within about 0.8 eV, as often high as low. MgO's was about 3 eV too low, and that of an oxide of Al and Ti 1.5 eV too high. So a change in the barrier for electrons between insulators was no better than predicting none.", "caveats": ["By our own rule, a cell is partly crystallised if its cations' strongest Bragg peak is over half a perfect crystal's. Glassy ones have 0.15 to 0.4 of it, and some lie between.", "The hybrid's gaps of these glasses can miss those of real films by about 2 eV either way. Silica's is 9.9 eV against a measured 8.9 (Afanas'ev and Stesmans, 2000), and MgO's barriers on GaN are 2.3 eV for holes and 0.1 for electrons, against a measured 1.2 and 2.8 (Supardan and colleagues, 2019)."], "quench_ps": 14.4, "partly_crystallised": false, "density_g_cm3": 3.712, "optical_permittivity_zz": 3.45, "gap_ev": {"r2scan": 4.041, "hse06": 5.175, "dielectric_dependent_pbe0": 6.322, "dielectric_dependent_pbe0_with_vibrations": 5.782}, "cations": {"Ge": {"anions_around": 4.125, "median_bond_angstrom": 1.763}, "Sc": {"anions_around": 5.792, "median_bond_angstrom": 2.104}}, "largest_force_left_ev_angstrom": 0.053, "structure_from_learned_potential": {"lattice_angstrom": [[11.436, 0.0, 0.0], [0.0, 11.436, 0.0], [0.0, 0.0, 11.436]], "sites_fractional": [["Sc", 0.9286, 0.4373, 0.1754], ["O", 0.8642, 0.9224, 0.4481], ["O", 0.3033, 0.4836, 0.0812], ["Sc", 0.4593, 0.1389, 0.1236], ["Ge", 0.415, 0.584, 0.7358], ["Sc", 0.9282, 0.2267, 0.997], ["O", 0.707, 0.779, 0.2951], ["Sc", 0.3565, 0.6585, 0.0098], ["Ge", 0.6399, 0.6413, 0.5817], ["O", 0.0859, 0.7088, 0.5491], ["Ge", 0.2378, 0.7169, 0.5548], ["O", 0.1118, 0.0803, 0.7731], ["O", 0.321, 0.0931, 0.0154], ["Ge", 0.9646, 0.9513, 0.0866], ["Ge", 0.7348, 0.5202, 0.9507], ["Ge", 0.312, 0.6861, 0.3065], ["Sc", 0.8783, 0.7889, 0.8693], ["O", 0.1591, 0.7076, 0.3308], ["Sc", 0.7078, 0.0145, 0.9634], ["O", 0.4629, 0.7966, 0.9231], ["O", 0.7488, 0.5504, 0.6348], ["O", 0.0327, 0.6495, 0.8003], ["O", 0.6319, 0.1821, 0.1951], ["Sc", 0.6807, 0.3034, 0.0586], ["O", 0.4272, 0.4643, 0.6382], ["O", 0.2784, 0.7191, 0.1555], ["Ge", 0.3839, 0.3092, 0.6442], ["O", 0.0947, 0.3529, 0.1612], ["O", 0.1225, 0.8539, 0.7254], ["O", 0.4115, 0.558, 0.2819], ["O", 0.9414, 0.4018, 0.9884], ["O", 0.0991, 0.9619, 0.5113], ["O", 0.5503, 0.0187, 0.5665], ["O", 0.4585, 0.1033, 0.3297], ["Sc", 0.2207, 0.9887, 0.6421], ["O", 0.9258, 0.2167, 0.8163], ["O", 0.7247, 0.1752, 0.6634], ["O", 0.5029, 0.2346, 0.7017], ["O", 0.1209, 0.5316, 0.9598], ["Ge", 0.9597, 0.0708, 0.7801], ["O", 0.392, 0.5493, 0.8762], ["O", 0.5901, 0.0274, 0.8169], ["O", 0.378, 0.3129, 0.4907], ["Sc", 0.4374, 0.9731, 0.9054], ["Sc", 0.802, 0.133, 0.2451], ["O", 0.1821, 0.0879, 0.2794], ["O", 0.7004, 0.1652, 0.4063], ["Sc", 0.4278, 0.9628, 0.4623], ["O", 0.3131, 0.8491, 0.5572], ["Ge", 0.7804, 0.7968, 0.4255], ["O", 0.7183, 0.3891, 0.8748], ["O", 0.5209, 0.6752, 0.6764], ["Ge", 0.5719, 0.209, 0.3388], ["O", 0.8619, 0.6093, 0.9304], ["O", 0.3369, 0.0298, 0.7771], ["Sc", 0.9783, 0.8597, 0.5861], ["O", 0.0313, 0.8925, 0.2161], ["O", 0.3128, 0.6157, 0.4657], ["O", 0.849, 0.2725, 0.1557], ["O", 0.9344, 0.4561, 0.7536], ["O", 0.9424, 0.4271, 0.3486], ["O", 0.8987, 0.2834, 0.5629], ["Ge", 0.0033, 0.3556, 0.4741], ["O", 0.225, 0.7519, 0.9384], ["O", 0.4252, 0.7926, 0.3395], ["O", 0.2661, 0.2882, 0.7312], ["O", 0.7586, 0.1775, 0.9708], ["O", 0.1292, 0.2776, 0.4467], ["Sc", 0.5617, 0.6909, 0.2868], ["Sc", 0.2715, 0.1966, 0.3918], ["Sc", 0.0969, 0.7349, 0.1491], ["Sc", 0.4215, 0.3981, 0.1748], ["O", 0.6742, 0.7844, 0.5374], ["O", 0.8754, 0.7677, 0.6993], ["Ge", 0.173, 0.4131, 0.0426], ["Sc", 0.4423, 0.4779, 0.4451], ["O", 0.823, 0.999, 0.1242], ["Ge", 0.5956, 0.7424, 0.9785], ["O", 0.3265, 0.2578, 0.2105], ["Ge", 0.5877, 0.1065, 0.6844], ["O", 0.9118, 0.021, 0.6463], ["O", 0.5299, 0.3574, 0.3278], ["O", 0.5809, 0.5851, 0.4479], ["Ge", 0.9848, 0.5147, 0.8868], ["Sc", 0.832, 0.1205, 0.5199], ["O", 0.7196, 0.8283, 0.9564], ["Sc", 0.8131, 0.3239, 0.7301], ["O", 0.2708, 0.6586, 0.7027], ["O", 0.9965, 0.6037, 0.2014], ["O", 0.3104, 0.0766, 0.5149], ["O", 0.9927, 0.8194, 0.0104], ["O", 0.0306, 0.4959, 0.535], ["O", 0.8847, 0.6865, 0.4594], ["O", 0.5048, 0.3019, 0.0584], ["Sc", 0.9221, 0.6008, 0.6393], ["O", 0.6279, 0.615, 0.8991], ["O", 0.1753, 0.2778, 0.9691], ["O", 0.7324, 0.475, 0.098], ["Sc", 0.0495, 0.0056, 0.3554], ["Sc", 0.2453, 0.1644, 0.8499], ["Ge", 0.1628, 0.7317, 0.8049], ["O", 0.5358, 0.6853, 0.1093], ["O", 0.8861, 0.9782, 0.8808], ["O", 0.5475, 0.0141, 0.0398], ["Sc", 0.1879, 0.1711, 0.1274], ["O", 0.0363, 0.0877, 0.0559], ["O", 0.9264, 0.1273, 0.3638], ["Sc", 0.0201, 0.6021, 0.3857]]}, "structure_after_r2scan": {"lattice_angstrom": [[11.565, 0.083, 0.024], [0.083, 11.187, -0.058], [0.024, -0.058, 11.51]], "sites_fractional": [["Sc", 0.9267, 0.4365, 0.1763], ["O", 0.8568, 0.9246, 0.4535], ["O", 0.3014, 0.4935, 0.0868], ["Sc", 0.458, 0.1368, 0.1232], ["Ge", 0.4185, 0.583, 0.7396], ["Sc", 0.9171, 0.2198, 0.9937], ["O", 0.7041, 0.7773, 0.3072], ["Sc", 0.3576, 0.6668, 0.0102], ["Ge", 0.6437, 0.632, 0.5871], ["O", 0.0933, 0.7038, 0.5451], ["Ge", 0.2423, 0.7158, 0.5572], ["O", 0.1091, 0.0848, 0.7719], ["O", 0.322, 0.0972, 0.0109], ["Ge", 0.9705, 0.9522, 0.0877], ["Ge", 0.7389, 0.5228, 0.9508], ["Ge", 0.3124, 0.6899, 0.3023], ["Sc", 0.8777, 0.7942, 0.8726], ["O", 0.1596, 0.6904, 0.3208], ["Sc", 0.7013, 0.0155, 0.9569], ["O", 0.4637, 0.7983, 0.9214], ["O", 0.7534, 0.5366, 0.6363], ["O", 0.0508, 0.6327, 0.7963], ["O", 0.6309, 0.1777, 0.1945], ["Sc", 0.6773, 0.3064, 0.0626], ["O", 0.4271, 0.4639, 0.6373], ["O", 0.2798, 0.732, 0.1547], ["Ge", 0.3794, 0.3083, 0.6391], ["O", 0.0979, 0.355, 0.1673], ["O", 0.1236, 0.8528, 0.7214], ["O", 0.4161, 0.5622, 0.2812], ["O", 0.9465, 0.3971, 0.9897], ["O", 0.099, 0.9583, 0.5067], ["O", 0.5504, 0.0159, 0.5628], ["O", 0.4584, 0.1005, 0.3279], ["Sc", 0.2179, 0.9935, 0.6383], ["O", 0.9171, 0.2181, 0.8148], ["O", 0.7213, 0.174, 0.661], ["O", 0.4987, 0.235, 0.6971], ["O", 0.1039, 0.5518, 0.9937], ["Ge", 0.959, 0.0723, 0.7765], ["O", 0.3903, 0.5487, 0.8786], ["O", 0.5865, 0.0271, 0.8129], ["O", 0.373, 0.3153, 0.4867], ["Sc", 0.4331, 0.9772, 0.9003], ["Sc", 0.8004, 0.1314, 0.2461], ["O", 0.1857, 0.0869, 0.2721], ["O", 0.6979, 0.1642, 0.4054], ["Sc", 0.4271, 0.9603, 0.4612], ["O", 0.3145, 0.8508, 0.5598], ["Ge", 0.779, 0.7942, 0.4349], ["O", 0.7224, 0.3894, 0.8753], ["O", 0.5282, 0.67, 0.6839], ["Ge", 0.5708, 0.2061, 0.3372], ["O", 0.8643, 0.6121, 0.9289], ["O", 0.3329, 0.0342, 0.7731], ["Sc", 0.9805, 0.8543, 0.5821], ["O", 0.0345, 0.8916, 0.2153], ["O", 0.3166, 0.6179, 0.4626], ["O", 0.8447, 0.2716, 0.1534], ["O", 0.9359, 0.4529, 0.7601], ["O", 0.9421, 0.4211, 0.3482], ["O", 0.8943, 0.2806, 0.5617], ["Ge", 0.9994, 0.3459, 0.4718], ["O", 0.2295, 0.7587, 0.9339], ["O", 0.4232, 0.7982, 0.34], ["O", 0.2612, 0.2896, 0.7236], ["O", 0.7492, 0.1792, 0.9698], ["O", 0.1227, 0.2615, 0.4459], ["Sc", 0.5606, 0.6924, 0.2876], ["Sc", 0.2718, 0.1967, 0.3864], ["Sc", 0.0946, 0.7235, 0.1454], ["Sc", 0.419, 0.4012, 0.1766], ["O", 0.6819, 0.7785, 0.5518], ["O", 0.8879, 0.7622, 0.7055], ["Ge", 0.172, 0.4233, 0.0526], ["Sc", 0.4434, 0.48, 0.4458], ["O", 0.8293, 0.0034, 0.1194], ["Ge", 0.5947, 0.7456, 0.9798], ["O", 0.3258, 0.2594, 0.2098], ["Ge", 0.5862, 0.1054, 0.6806], ["O", 0.9155, 0.0198, 0.6436], ["O", 0.5276, 0.3573, 0.3261], ["O", 0.5831, 0.5837, 0.452], ["Ge", 0.9879, 0.5149, 0.8926], ["Sc", 0.8272, 0.1144, 0.5191], ["O", 0.7191, 0.8288, 0.957], ["Sc", 0.8084, 0.3299, 0.725], ["O", 0.2775, 0.6596, 0.7028], ["O", 0.9841, 0.6062, 0.2095], ["O", 0.3089, 0.0779, 0.5111], ["O", 0.9951, 0.8182, 0.0085], ["O", 0.0312, 0.4875, 0.5342], ["O", 0.8913, 0.6896, 0.4677], ["O", 0.504, 0.3032, 0.0617], ["Sc", 0.9292, 0.5925, 0.6439], ["O", 0.6275, 0.6141, 0.9023], ["O", 0.1846, 0.2924, 0.9691], ["O", 0.7354, 0.4802, 0.0976], ["Sc", 0.0551, 0.011, 0.3532], ["Sc", 0.241, 0.1707, 0.8477], ["Ge", 0.1666, 0.7319, 0.8035], ["O", 0.5362, 0.6938, 0.1116], ["O", 0.8842, 0.9819, 0.8778], ["O", 0.5451, 0.012, 0.0351], ["Sc", 0.1886, 0.175, 0.1234], ["O", 0.0397, 0.0895, 0.0511], ["O", 0.9234, 0.1265, 0.3628], ["Sc", 0.0213, 0.5974, 0.387]]}, "run_times": ["r²SCAN and HSE06 on the channel's crystal in our DFT code (8 atoms): 8 s on 16 vCPUs (Intel Xeon).", "melt, quench and vibrations of the glass with PET-MAD, 6 runs (108 atoms): 960 to 2,098 s each on 4 vCPUs (AMD EPYC, Intel Xeon).", "r²SCAN relaxation of the glass in our DFT code, 6 runs (108 atoms): 182 to 1,294 s each on 16 vCPUs (Intel Xeon).", "levels of the glass in our DFT code, once with HSE06 and twice with dielectric-dependent PBE0, 6 runs (108 atoms): 480 to 925 s each on 16 vCPUs (Intel Xeon).", "melt and quench of the insulator on the channel with PET-MAD, 10 runs (288 atoms): 1,098 to 3,209 s each on 16 vCPUs (AMD EPYC).", "r²SCAN relaxation of the stack in our DFT code, 10 runs (384 atoms): 217 to 687 s each on 16 vCPUs (Intel Xeon)."]}